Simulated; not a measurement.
{"formula": "RbSrUO4", "space_group": "I4mm", "property": "effective masses", "method": {"name": "r²SCAN+U without spin–orbit coupling or phonons, as the bare bands' conductivity masses, averaged over each edge's carriers at 300 K", "program": "The DFT code and BoltzTraP2 26.3.1"}, "notes": ["A carrier's mass is the harmonic mean over directions.", "The distance to the next band is the least at one k-point, among the states within 0.1 eV of the edge.", "The moments are held in their order, which a real crystal may have lost at 300 K. Another order, even of nearly the same energy, can halve or double a heavy mass.", "Values are capped at 50 mₑ. A heavier mass is only rough, and the interpolation's noise can make it far too light.", "These masses can depend strongly on the U, and with the same U two codes differed by a quarter in one of our tests. Real carriers in such a crystal may hop as small polarons, which are left out.", "In reality an actinide's 5f bands are much changed by spin–orbit coupling and by correlation, which are left out, so the figures for any edge that is made of them are only a rough guide.", "The remaining notes are on the crystal's structure and ground state.", "The ground state's moments on uranium are the spins alone, without the orbital moments that spin–orbit coupling brings. The real moments on uranium, and their order, may be quite different, or they may vanish.", "In our tests on UO₂, CeO₂ and CeF₃, the gap in r²SCAN+U was about 1 to 3 eV too narrow (against the measured gaps in Chen and Kaltsoyannis, J. Phys. Chem. C 126, 11426, 2022; Lukens et al., Chemical Science, 2023; and Itoh et al., Journal of Luminescence, 2009).", "With spin–orbit coupling a gap in r²SCAN+U is usually too narrow, so it needn't be nearer the real one than the gap without.", "r²SCAN+U can choose the wrong magnetic order, or give one to a crystal that really has none."], "caution": "Some of these results are doubtful; see the notes after them.", "values": {"electron_mass_mₑ": 3.5, "electron_masses_by_direction_mₑ": {"in the ab plane": 2.4, "along c": "over 50"}, "electron_density_of_states_mass_mₑ": 6.8, "effective_density_of_conduction_states_at_300_K_per_cm3": 4.4e+20, "distance_to_the_next_conduction_band_of_its_spin_eV": 0.0, "hole_mass_mₑ": "over 50", "hole_masses_by_direction_mₑ": {"in the ab plane": "over 50", "along c": "over 50"}, "hole_density_of_states_mass_mₑ": 31, "effective_density_of_valence_states_at_300_K_per_cm3": 4.4e+21, "distance_to_the_next_valence_band_of_its_spin_eV": 1.26}, "structure": {"cell": {"a": 4.385, "c": 13.029}, "sites": [["Rb", "2a", 0, 0, 0], ["Sr", "2a", 0, 0, 0.2944], ["U", "2a", 0, 0, 0.6454], ["O", "2a", 0, 0, 0.4863], ["O", "2a", 0, 0, 0.8012], ["O", "4b", 0, 0.5, 0.1631]], "relaxed_in": "r²SCAN+U (U = 1 eV on uranium)", "starting_structure": "a guess, made by putting other elements into a known structure and scaling its cell"}, "ground_state": {"method": "r²SCAN+U", "program": "dft", "energy_above_hull_meV_per_atom": 60, "magnetic_order": "antiferromagnetic"}, "notes_on_the_results": {"notes": ["Electrons: 2.36 mₑ in the ab plane and 81 along c, with a harmonic mean of 3.49. Their density-of-states mass, with all bands and valleys, is 6.79 mₑ. At the edge's own wavevector, the next band of its spin lies 0.03 eV higher. Among the states within 0.1 eV of the edge, that vertical distance falls to zero.", "Holes: 130 mₑ in the ab plane and 28000 along c, with a harmonic mean of 190. Their density-of-states mass, with all bands and valleys, is 31.4 mₑ. At the edge's own wavevector, the next band of its spin lies 1.41 eV lower. Among the states within 0.1 eV of the edge, that vertical distance falls to about 1.26 eV.", "The magnetic cell is twice as large as the crystal's primitive cell. That folds the bands, so the next band can be the same one, brought from another wavevector."], "on_the_method": {"known_error": "We have no test on magnets or on bands as narrow as its electrons' and holes', whose masses depend strongly on the functional and the U, and whose real carriers often hop as small polarons."}}, "run_times": {"this_property": ["r²SCAN+U single point with band energies, 6 runs (14 atoms, 144 k-points, spin-polarised): from 28 s (bands at 1 k-point) to 3.3 min (bands at 320 k-points) on 16 vCPUs (Intel Xeon), summing to 9.8 min.", "BoltzTraP2, band interpolation and Boltzmann transport (14 atoms, 10 bands, 415 irreducible k-points): 7 s on 4 vCPUs (AMD EPYC).", "Together these used 2.6 vCPU-hours."]}}